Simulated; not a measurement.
{"material": "amorphous As₇Se₆₀S₃₃", "nominal_atomic_percent": {"As": 7.0, "S": 33.0, "Se": 60.0}, "how_its_cells_were_made": "A learned potential (a NEP) cooled 6 melts of about 100 atoms (starting temperature 1200 K) at 0.7 K/ps, under 0.3 GPa, and another, PET-MAD, annealed them. VASP, in r²SCAN+rVV10 without spin, then relaxed each glass's atoms and volume at 0 K. The melts were cooled under a load, which was chosen to bring six trial glasses near their measured densities. So fast a quench leaves more disorder than a real glass has, and the composition may really crystallise or unmix.", "cell": "Number 1 of 6. One cell's values scatter about the glass's.", "atoms_in_the_cell": {"As": 6, "S": 32, "Se": 58}, "structure": {"method": "A learned potential's quench, last relaxed in r²SCAN+rVV10 by our DFT code.", "cubic_cell_side_angstrom": 14.159, "positions_angstrom": {"As": [[6.51, 0.25, 7.02], [8.08, 13.22, 2.95], [1.13, 0.34, 5.76], [6.64, 2.36, 1.11], [13.6, 13.03, 8.26], [7.24, 13.81, 10.22]], "S": [[13.38, 6.25, 13.13], [0.8, 13.86, 13.29], [0.08, 7.18, 0.59], [4.62, 4.62, 2.89], [4.74, 1.12, 3.63], [4.48, 8.39, 8.15], [13.08, 6.51, 10.05], [12.22, 11.51, 7.2], [9.97, 3.32, 11.31], [11.49, 7.08, 4.91], [4.56, 8.56, 1.65], [4.04, 14.03, 10.77], [2.08, 7.22, 0.07], [3.59, 2.79, 9.44], [4.97, 6.15, 4.24], [11.92, 2.73, 11.3], [4.6, 1.54, 1.62], [3.12, 1.13, 6.51], [4.56, 13.24, 3.76], [11.59, 0.13, 4.72], [10.37, 12.12, 7.65], [7.13, 12.59, 8.23], [7.86, 12.02, 1.03], [4.12, 10.33, 0.63], [9.8, 5.37, 11.22], [3.63, 12.12, 11.63], [0.09, 4.4, 13.04], [12.74, 6.06, 8.08], [0.75, 10.35, 1.69], [0.69, 3.31, 7.64], [0.17, 8.15, 9.93], [6.45, 13.17, 0.08]], "Se": [[11.1, 0.94, 2.57], [7.37, 0.86, 13.44], [6.63, 5.78, 8.84], [7.01, 3.46, 5.11], [9.7, 11.78, 4.02], [1.8, 1.65, 12.9], [11.88, 9.47, 11.9], [2.42, 8.65, 12.58], [10.93, 13.71, 13.8], [7.88, 8.47, 3.56], [8.66, 5.1, 5.39], [9.75, 4.34, 7.38], [1.2, 12.33, 6.75], [0.56, 5.49, 7.27], [1.41, 3.57, 3.93], [2.52, 4.83, 2.26], [6.69, 8.1, 1.53], [12.62, 8.95, 4.53], [3.94, 5.51, 6.03], [6.3, 4.07, 11.75], [3.12, 10.91, 9.92], [4.36, 4.59, 10.56], [13.44, 13.48, 11.77], [1.39, 2.82, 9.68], [8.13, 7.23, 7.66], [10.95, 9.0, 9.73], [5.75, 4.26, 14.04], [8.8, 5.93, 13.13], [12.12, 1.73, 6.05], [4.27, 13.6, 7.4], [0.05, 11.82, 10.23], [0.28, 8.71, 6.01], [13.75, 10.93, 14.08], [9.62, 9.81, 2.74], [5.21, 9.63, 9.78], [10.24, 7.27, 0.23], [10.04, 2.07, 7.23], [0.22, 1.87, 2.87], [10.05, 9.37, 13.35], [4.05, 0.98, 12.64], [7.58, 7.69, 9.92], [10.06, 12.42, 11.85], [10.24, 3.05, 2.8], [5.33, 9.08, 6.22], [12.71, 2.86, 13.39], [6.97, 1.7, 9.0], [2.11, 8.24, 4.59], [3.54, 10.07, 5.04], [5.49, 3.74, 6.82], [2.66, 11.5, 1.82], [9.43, 10.65, 9.23], [6.45, 12.3, 4.49], [2.11, 7.38, 10.62], [12.77, 5.4, 4.29], [11.96, 4.6, 2.23], [11.84, 12.09, 0.97], [1.34, 14.01, 3.38], [9.6, 0.08, 10.46]]}}, "density": {"method": "The volume that VASP's r²SCAN+rVV10 gave after the learned potential's quench.", "known_error": "It was about 4% under the measured density in 32 chalcogenide glasses and films.", "g_per_cm3": 3.54}, "thermal_conductivity": {"method": "Calculated by the harmonic theory of Allen and Feldman, in r²SCAN+rVV10 without spin, by our plane-wave PAW DFT code. That relaxed the cell's atoms again at its volume, to 0.003 eV/Å, and found its force constants by perturbation theory, at 300 eV and Γ. They were interpolated to 4×4×4 wavevectors, with the long-ranged forces of the Born charges. A mode's diffusivity sums its couplings to the others by the heat flux, and we gave that sum's delta function a Gaussian's standard deviation of 0.42 meV, which is four spacings of the lower half of the modes. The modes have Bose–Einstein statistics, and the structure is frozen at every temperature. Anharmonicity, the long free paths of sound waves, any electrons' heat and a film's interfaces are left out.", "known_error": "It usually reads low, and it failed its check on changes. For about 35 chalcogenide glasses and films at room temperature, it gave a median of about 0.75 of the measured value, and 0.6 to 1.15 for eight in ten. Most bulk selenides read about 0.7, as did Ge₂Sb₂Te₅, the best-measured film, while one laboratory's films and two Te-rich glasses mostly read high. It followed the changes among bulk Ge–Ga–Se glasses, but among like tellurides it did worse than assuming none. Other temperatures are unchecked, and many such glasses soften or crystallise below 600 K.", "at_300_k_w_per_m_k": 0.133, "along_x_y_and_z_at_300_k_w_per_m_k": [0.147, 0.132, 0.12], "by_temperature_w_per_m_k": {"100 K": 0.125, "150 K": 0.129, "200 K": 0.131, "250 K": 0.132, "300 K": 0.133, "400 K": 0.133, "500 K": 0.134, "600 K": 0.134}}, "dielectric_response": {"method": "Perturbation theory in r²SCAN+rVV10 by our DFT code, on one shifted k-point, with the ions' part from the harmonic modes at Γ. One soft mode can dominate that part in a cell.", "known_error": "These weren't checked against measurements, and defect levels in a quenched cell's gap can inflate them. In 99 chalcogenide cells the electronic constant was a median 6% above that of a method in VASP, and the static one 9%.", "electronic_dielectric_constant": 6.69, "static_dielectric_constant": 8.05, "mean_born_charges_e": {"As": 1.66, "S": -0.19, "Se": -0.07}}, "run_times": ["r²SCAN+rVV10 relaxation, perturbation theory with a field and Allen–Feldman sums in our DFT code (96 atoms): 710 s on 16 vCPUs (AMD EPYC)."]}